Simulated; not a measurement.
{"material": "amorphous SiO₂/largely crystalline HfO₂ with an oxide layer of 75% Ge and 25% Po", "family": "dipole layers between amorphous silica and largely crystalline hafnia", "design": {"dopant": "Po", "codopant": "Ge", "share": 75}, "added_cations_1e14_per_cm2": {"Ge": 5.44, "Po": 1.81}, "method": "Learned potentials made this structure. NEP89 quenched the two films, and PET-MAD relaxed them, and then, with every mass set to 25 u, melted the middle of the stack at 5000 K, held it at 3200 K for 4.5 ps, cooled it to 1400 K in 9 ps and then to 100 K, and relaxed it. r²SCAN at 500 eV (PAW, Γ point, dipole correction) then relaxed it for up to 12 steps, towards 0.12 eV/Å. Atoms tagged 0 stayed where the potentials put them, and those tagged 2 moved as one body. The undoped stacks' and crystalline oxides' values were calculated beforehand in the DFT code, with the same PAW files. A threshold shift is the vacuum step of a blank, which is the same stack with a layer of HfO₂, less this stack's.", "check_against_measurements": "This method missed its check: for six elements, differences between mean shifts were 0.32 V off, where 0.25 was allowed and predicting no change gives 0.44. That supports a large change's direction, and not its size. The other quantities are unchecked. No measured shift was compared for Ge. No measured shift was compared for Po.", "limits": "There is no silicon channel, gate metal or fixed charge, and the layer was put at the interface by hand. The potentials have no explicit long-range electrostatics. PET-MAD's energies favour large dipoles more than r²SCAN's do, so it probably exaggerates differences between layers. The slab's free faces can set its gap. The melt's height is fixed by an assumed volume for each oxide, which the added thickness mostly repeats.", "note": "This is one small glass. Its step scatters from glass to glass by 0.6 to 1.2 V, depending on the layer, so only the mean of many is a prediction. A state's shares are as the DFT code divides it among the atoms, and another division would give other shares.", "zero_of_the_shifts": "The blank only adds HfO₂ to HfO₂, which should shift nothing, yet its vacuum step lies 0.26 ± 0.05 V from that of the stack with no layer, for an unknown cause. So the zero of these shifts is unsure by about that much, and those from the blank were mostly more negative than the measured ones.", "threshold_shift_of_all_cells_V": {"mean": -0.609, "standard_error": 0.074, "cells": 126, "mean_from_the_stack_with_no_layer": -0.348}, "r2SCAN": {"vacuum_step_hafnia_less_silica_eV": -0.987, "slab_gap_eV": 3.395, "highest_filled_state_shares": {"Si": 0.01, "O": 0.95, "Hf": 0.04, "Ge": 0.0, "Po": 0.0}, "lowest_empty_state_shares": {"Si": 0.0, "O": 0.45, "Hf": 0.05, "Ge": 0.04, "Po": 0.46}, "threshold_shift_V": -0.557, "largest_force_left_eV_per_angstrom": 0.069, "dopants": {"Ge": {"effective_coordination_number": 4.04, "oxygen_bond_angstrom": 1.764, "share_of_its_oxygens_on_Si": 0.29, "share_of_its_oxygens_on_Hf": 0.38}, "Po": {"effective_coordination_number": 3.64, "oxygen_bond_angstrom": 2.064, "share_of_its_oxygens_on_Si": 0.0, "share_of_its_oxygens_on_Hf": 0.5}}, "Si_O_Si_bridges": 43, "oxygens_on_one_Si": 10, "O_O_bonds": 0}, "structure_from_the_learned_potentials": {"cell_angstrom": [10.5, 10.5, 29.0], "elements": "Si O Si Si Si O O O O Si O O Si O O O O O Si O O Si O O Si Si O Si O Si O O O O Si O O Si O Si O O O Si Si O Si Si Si O Si O O O Si O O O O O O O O Si O O O O O Si O O Hf O Hf O O O O O O Hf O O O Hf Hf O Hf O O Hf Hf Hf O O Hf O Hf O O Hf Hf Hf O Hf O O O Hf O O Hf Hf Hf O O O O O O Hf O O Hf O O O O O O O O O O Hf O O Hf Hf O O O O Ge O Ge O O O O O O O Po O Ge O O Ge O O O O Po Ge O Ge", "tags": "000010011100010000011100110110011101101110000110110000111001101111001000221212122212212122222111211121122122221122122121122111222221111112111111111111111111111111111111", "positions_angstrom": [[8.664, 9.329, 6.116], [10.185, 8.838, 6.055], [7.684, 6.596, 5.969], [7.259, 2.282, 8.394], [8.857, 8.61, 11.002], [2.057, 10.131, 6.037], [5.978, 1.662, 7.601], [2.718, 4.917, 10.51], [6.026, 8.677, 12.328], [2.854, 2.415, 8.912], [9.453, 3.037, 5.122], [3.985, 9.291, 7.512], [4.941, 5.082, 6.142], [10.458, 0.189, 9.336], [10.035, 4.465, 7.371], [1.264, 8.725, 8.1], [8.048, 9.364, 7.636], [1.68, 3.224, 8.168], [7.469, 8.053, 8.435], [3.208, 7.111, 11.781], [3.56, 7.282, 9.262], [2.404, 8.558, 11.994], [6.226, 5.941, 5.626], [8.746, 0.332, 5.505], [5.318, 4.406, 9.071], [3.679, 6.221, 10.485], [8.416, 2.32, 7.279], [9.272, 0.911, 10.224], [4.275, 3.17, 9.087], [5.539, 1.998, 6.055], [4.389, 0.881, 5.785], [8.738, 7.874, 12.428], [10.178, 8.19, 10.164], [7.854, 1.286, 9.523], [3.386, 0.126, 6.826], [2.387, 2.226, 10.456], [0.18, 4.682, 9.773], [2.026, 5.938, 5.989], [8.901, 10.229, 11.308], [4.976, 9.774, 11.741], [6.8, 3.721, 9.02], [6.88, 1.986, 5.132], [7.811, 8.13, 5.367], [4.512, 8.522, 8.813], [0.859, 4.606, 8.285], [9.842, 2.292, 10.809], [10.251, 3.84, 11.109], [1.22, 8.806, 6.479], [2.55, 3.543, 11.411], [5.148, 5.471, 10.31], [9.922, 4.499, 5.742], [8.8, 5.603, 5.346], [1.813, 5.718, 7.59], [5.887, 7.891, 8.294], [0.215, 9.728, 16.989], [1.081, 3.767, 12.07], [3.798, 8.512, 18.859], [4.932, 5.23, 7.745], [3.539, 5.602, 5.523], [1.933, 9.254, 10.594], [3.563, 9.564, 12.531], [0.9, 5.006, 5.226], [4.794, 9.486, 10.135], [0.728, 9.247, 9.519], [7.674, 8.16, 10.017], [0.129, 0.614, 17.856], [4.967, 3.49, 5.831], [1.839, 7.519, 5.736], [1.169, 8.403, 13.02], [8.409, 1.913, 5.708], [7.998, 6.759, 7.583], [3.024, 1.074, 8.07], [6.234, 5.233, 22.352], [7.346, 3.483, 22.062], [1.841, 1.654, 18.381], [10.067, 10.48, 21.864], [9.013, 4.585, 11.823], [7.676, 1.734, 23.876], [9.251, 6.182, 17.964], [4.867, 1.73, 23.828], [10.066, 3.476, 21.86], [3.57, 10.48, 23.451], [6.917, 8.66, 17.098], [2.098, 10.479, 22.059], [7.347, 10.485, 22.062], [9.808, 10.217, 19.769], [0.982, 1.73, 22.341], [6.049, 5.285, 20.226], [0.984, 8.73, 22.344], [2.425, 8.731, 23.874], [2.425, 1.733, 23.867], [8.822, 3.48, 23.449], [0.984, 5.229, 22.342], [9.799, 3.353, 19.744], [8.523, 3.54, 17.873], [7.844, 0.996, 16.52], [6.235, 8.734, 22.35], [4.768, 2.03, 14.588], [9.989, 7.217, 19.642], [5.855, 6.529, 18.04], [4.818, 10.483, 21.868], [4.901, 7.032, 19.767], [9.945, 8.414, 14.069], [8.821, 10.482, 23.451], [7.678, 5.231, 23.878], [1.885, 4.971, 18.554], [10.119, 1.731, 23.82], [4.868, 5.232, 23.827], [2.096, 6.98, 22.06], [6.231, 1.733, 22.351], [8.65, 5.036, 20.103], [3.303, 6.894, 16.704], [3.57, 6.979, 23.452], [3.568, 3.48, 23.451], [9.487, 5.242, 16.129], [10.065, 6.979, 21.86], [4.868, 8.73, 23.824], [0.656, 1.707, 20.226], [2.425, 5.23, 23.873], [3.883, 4.4, 16.188], [6.029, 3.598, 18.245], [8.824, 6.98, 23.452], [7.678, 8.736, 23.878], [5.779, 1.761, 20.09], [4.736, 3.678, 19.779], [3.563, 5.517, 19.63], [4.817, 6.98, 21.867], [10.12, 5.228, 23.817], [4.817, 3.48, 21.869], [2.097, 3.482, 22.056], [10.12, 8.725, 23.82], [9.911, 8.81, 18.032], [0.755, 8.839, 20.273], [5.871, 8.746, 20.27], [3.055, 0.533, 19.419], [4.836, 10.405, 19.645], [8.668, 8.642, 20.129], [7.346, 6.984, 22.067], [7.204, 1.926, 18.244], [7.464, 5.172, 18.533], [3.072, 3.239, 18.857], [8.575, 1.542, 19.633], [1.827, 9.378, 16.946], [8.821, 4.148, 14.591], [6.847, 7.69, 13.513], [0.726, 5.112, 20.169], [2.512, 8.03, 17.771], [10.038, 6.748, 14.993], [7.84, 8.819, 14.519], [2.724, 1.684, 16.555], [10.24, 9.768, 15.464], [3.922, 3.349, 12.259], [7.454, 5.745, 16.286], [5.708, 0.442, 17.844], [2.563, 5.596, 15.13], [6.755, 3.154, 12.798], [7.882, 4.475, 13.166], [2.261, 3.608, 14.408], [0.625, 3.385, 18.239], [3.406, 2.795, 15.459], [5.448, 0.808, 12.068], [6.933, 5.963, 13.196], [1.361, 6.987, 18.558], [5.597, 7.513, 14.913], [6.46, 10.211, 15.898], [5.218, 2.344, 12.894], [1.108, 5.138, 16.494], [6.372, 7.102, 16.442]]}, "structure_after_r2SCAN": {"cell_angstrom": [10.5, 10.5, 29.0], "elements": "Si O Si Si Si O O O O Si O O Si O O O O O Si O O Si O O Si Si O Si O Si O O O O Si O O Si O Si O O O Si Si O Si Si Si O Si O O O Si O O O O O O O O Si O O O O O Si O O Hf O Hf O O O O O O Hf O O O Hf Hf O Hf O O Hf Hf Hf O O Hf O Hf O O Hf Hf Hf O Hf O O O Hf O O Hf Hf Hf O O O O O O Hf O O Hf O O O O O O O O O O Hf O O Hf Hf O O O O Ge O Ge O O O O O O O Po O Ge O O Ge O O O O Po Ge O Ge", "tags": "000010011100010000011100110110011101101110000110110000111001101111001000221212122212212122222111211121122122221122122121122111222221111112111111111111111111111111111111", "positions_angstrom": [[8.664, 9.329, 6.116], [10.185, 8.838, 6.055], [7.684, 6.596, 5.969], [7.259, 2.282, 8.394], [8.902, 8.621, 10.988], [2.057, 10.131, 6.037], [5.978, 1.662, 7.601], [2.721, 4.963, 10.538], [6.12, 8.795, 12.33], [2.859, 2.42, 8.914], [9.453, 3.037, 5.122], [3.985, 9.291, 7.512], [4.941, 5.082, 6.142], [10.48, 0.213, 9.329], [10.035, 4.465, 7.371], [1.264, 8.725, 8.1], [8.048, 9.364, 7.636], [1.68, 3.224, 8.168], [7.469, 8.053, 8.435], [3.282, 7.181, 11.771], [3.555, 7.287, 9.25], [2.488, 8.638, 11.96], [6.226, 5.941, 5.626], [8.746, 0.332, 5.505], [5.322, 4.414, 9.071], [3.701, 6.249, 10.489], [8.416, 2.32, 7.279], [9.294, 0.929, 10.222], [4.276, 3.181, 9.087], [5.539, 1.998, 6.055], [4.389, 0.881, 5.785], [8.788, 7.877, 12.412], [10.247, 8.22, 10.191], [7.874, 1.3, 9.524], [3.386, 0.126, 6.826], [2.405, 2.254, 10.465], [0.208, 4.69, 9.772], [2.026, 5.938, 5.989], [8.924, 10.237, 11.295], [5.049, 9.841, 11.695], [6.8, 3.72, 9.017], [6.88, 1.986, 5.132], [7.811, 8.13, 5.367], [4.512, 8.522, 8.813], [0.859, 4.606, 8.285], [9.872, 2.299, 10.824], [10.273, 3.853, 11.106], [1.22, 8.806, 6.479], [2.565, 3.574, 11.417], [5.159, 5.485, 10.306], [9.922, 4.499, 5.742], [8.8, 5.603, 5.346], [1.813, 5.718, 7.59], [5.887, 7.891, 8.294], [0.413, 9.663, 16.929], [1.096, 3.794, 12.079], [3.999, 8.461, 18.738], [4.932, 5.23, 7.745], [3.539, 5.602, 5.523], [2.008, 9.319, 10.553], [3.642, 9.649, 12.497], [0.9, 5.006, 5.226], [4.838, 9.487, 10.111], [0.769, 9.283, 9.516], [7.726, 8.143, 10.008], [0.378, 0.525, 17.83], [4.967, 3.49, 5.831], [1.839, 7.519, 5.736], [1.251, 8.485, 12.971], [8.409, 1.913, 5.708], [7.998, 6.759, 7.583], [3.024, 1.074, 8.07], [6.412, 5.188, 22.294], [7.524, 3.439, 22.003], [2.034, 1.626, 18.361], [10.245, 10.436, 21.806], [9.02, 4.621, 11.758], [7.854, 1.69, 23.817], [9.453, 6.125, 17.878], [5.046, 1.686, 23.769], [10.244, 3.432, 21.802], [3.748, 10.436, 23.392], [7.174, 8.652, 17.041], [2.276, 10.435, 22.0], [7.526, 10.441, 22.004], [9.996, 10.157, 19.714], [1.16, 1.686, 22.283], [6.229, 5.249, 20.157], [1.162, 8.686, 22.285], [2.604, 8.687, 23.815], [2.603, 1.688, 23.809], [9.0, 3.436, 23.39], [1.162, 5.185, 22.284], [9.985, 3.325, 19.683], [8.696, 3.489, 17.863], [8.019, 0.988, 16.483], [6.413, 8.69, 22.292], [4.837, 1.906, 14.461], [10.168, 7.166, 19.579], [6.049, 6.523, 17.986], [4.996, 10.439, 21.809], [5.076, 6.995, 19.712], [10.05, 8.469, 14.037], [8.999, 10.438, 23.392], [7.856, 5.187, 23.82], [2.066, 4.932, 18.496], [10.298, 1.687, 23.762], [5.046, 5.187, 23.768], [2.274, 6.936, 22.002], [6.41, 1.689, 22.293], [8.838, 5.037, 20.029], [3.492, 6.76, 16.635], [3.748, 6.935, 23.394], [3.746, 3.436, 23.392], [9.689, 5.257, 16.047], [10.243, 6.935, 21.802], [5.046, 8.686, 23.765], [0.852, 1.695, 20.164], [2.603, 5.186, 23.814], [4.119, 4.274, 16.023], [6.204, 3.561, 18.192], [9.002, 6.936, 23.393], [7.856, 8.692, 23.819], [5.97, 1.722, 20.034], [4.919, 3.649, 19.722], [3.747, 5.473, 19.564], [4.995, 6.936, 21.809], [10.298, 5.184, 23.759], [4.995, 3.436, 21.81], [2.275, 3.438, 21.997], [10.298, 8.681, 23.761], [10.104, 8.739, 17.957], [0.937, 8.786, 20.208], [6.042, 8.702, 20.208], [3.233, 0.477, 19.379], [5.015, 10.363, 19.601], [8.848, 8.591, 20.049], [7.524, 6.94, 22.009], [7.38, 1.888, 18.222], [7.643, 5.133, 18.465], [3.268, 3.215, 18.765], [8.774, 1.482, 19.575], [2.001, 9.238, 16.785], [8.932, 4.218, 14.501], [6.981, 7.771, 13.461], [0.915, 5.054, 20.108], [2.712, 7.942, 17.666], [10.186, 6.804, 14.953], [7.975, 8.928, 14.448], [2.934, 1.56, 16.534], [10.382, 9.798, 15.428], [3.949, 3.409, 12.258], [7.636, 5.735, 16.231], [5.884, 0.399, 17.802], [2.779, 5.478, 15.072], [6.777, 3.236, 12.786], [7.928, 4.541, 13.128], [2.297, 3.498, 14.429], [0.804, 3.354, 18.159], [3.511, 2.669, 15.382], [5.502, 0.902, 11.888], [6.99, 6.033, 13.15], [1.558, 6.938, 18.498], [5.78, 7.584, 14.904], [6.643, 10.2, 15.898], [5.269, 2.378, 12.81], [1.301, 5.123, 16.401], [6.577, 7.106, 16.403]]}, "run_times": ["melt and quench of 2 cells with the learned potential PET-MAD, 64 runs (168 atoms): 3,401 to 5,595 s each on 4 vCPUs (AMD EPYC, Intel Xeon).", "r²SCAN relaxation, 128 runs (168 atoms): 415 to 2,333 s each on 16 vCPUs (AMD EPYC, Intel Xeon).", "HSE06 single point, 4 runs (168 atoms): 967 to 1,011 s each on 16 vCPUs (AMD EPYC)."]}